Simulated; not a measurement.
{"formula": "Mg2ZnSb2", "space_group": "P3m1", "property": "relaxed structure and formation energy", "method": {"name": "r²SCAN", "program": "dft", "known_error": "On compounds other than oxides and halides in our tests, it missed measured formation enthalpies by 0.06 eV per atom and volumes by 1.6% on average. Its competing phases and elements may have used one too. Put on one zero, their energies agreed within 0.13 meV per atom in nine of ten, but about one magnetic run in fifty ended in another state."}, "notes": ["A learned potential took the relaxation's first steps, and DFT finished it. No distortion of lower symmetry was looked for, except any that an order of spins or orbitals brings, so the crystal may be unstable against one.", "The values with spin–orbit coupling rest on a further run, with no atom moved. All the others leave it out.", "The hull is built from a list of measured and predicted phases of these elements, in the same method. Most of those were relaxed by a learned potential and then loosely by DFT, which in a few left the potential's cell as it was.", "A label such as Mg1 counts that element's sites, in the structure's order.", "The formation energy is relative to hcp Mg, hcp Zn and rhombohedral Sb.", "The relaxed crystal is itself among the listed phases, one from the Materials Project.", "With spin–orbit coupling a gap in r²SCAN is usually too narrow, so it needn't be nearer the real one than the gap without."], "caution": "Some of these results are doubtful; see the notes after them.", "values": {"formation_energy_eV_per_atom": -0.346, "energy_above_hull_meV_per_atom": 19, "cohesive_energy_eV_per_atom": 2.34, "band_gap_eV": 0.17, "gap_is_direct": false, "least_direct_gap_eV": 1.08, "density_g_per_cm3": 4.81, "volume_Å3_per_atom": 24.71, "magnetic_order": "none", "formation_energy_with_spin_orbit_eV_per_atom": -0.345, "band_gap_with_spin_orbit_eV": 0.0, "dimensions_of_bonding": 3, "is_polar": true, "nearest_neighbours_Å": {"Zn–Sb": 2.76, "Mg–Sb": 2.78}, "neighbours": {"Mg1": "4 Sb (3 at 2.78 and 1 at 2.81 Å) and 3 Zn at 3.13 Å", "Mg2": "6 Sb (3 at 3.01 and 3 at 3.12 Å) [octahedron, angles 87 to 95°]", "Zn": "4 Sb (3 at 2.76 and 1 at 2.87 Å) and 3 Mg at 3.13 Å", "Sb1": "3 Zn at 2.76 Å and 4 Mg (1 at 2.81 and 3 at 3.12 Å)", "Sb2": "6 Mg (3 at 2.78 and 3 at 3.01 Å) and 1 Zn at 2.87 Å"}, "shortest_distances_of_other_pairs_Å": {"Mg–Mg": 3.69}, "lowest_mixture_of_other_formulas": [{"formula": "Mg3Sb2", "space_group": "Ia-3", "share_of_atoms": 0.667, "formation_energy_eV_per_atom": -0.517, "structure_is_from": "the Materials Project"}, {"formula": "ZnSb2", "space_group": "P2_1/c", "share_of_atoms": 0.2, "formation_energy_eV_per_atom": -0.097, "structure_is_by_analogy": true}, {"formula": "Zn", "share_of_atoms": 0.133}], "energy_above_that_mixture_meV_per_atom": 19}, "structure": {"cell": {"a": 4.437, "c": 7.246}, "sites": [["Mg", "1a", 0, 0, 0], ["Mg", "1b", "1/3", "2/3", 0.3668], ["Zn", "1c", "2/3", "1/3", 0.7526], ["Sb", "1a", 0, 0, 0.6124], ["Sb", "1c", "2/3", "1/3", 0.1493]], "relaxed_in": "r²SCAN", "before_relaxation": {"source": "a calculated one from the Materials Project", "space_group": "P3m1", "cell": {"a": 4.437, "c": 7.265}, "sites": [["Mg", "1a", 0, 0, 0], ["Mg", "1b", "1/3", "2/3", 0.367], ["Zn", "1c", "2/3", "1/3", 0.7537], ["Sb", "1a", 0, 0, 0.613], ["Sb", "1c", "2/3", "1/3", 0.1497]]}}, "notes_on_the_results": {"notes": ["With a gap as narrow as this crystal's, r²SCAN can put the wrong valley lowest, as it does in Ge.", "The Mg₃Sb₂ in the mixture lies 21 meV per atom below its usual form, which is in space group P-3m1 (COD 1539534).", "Learned potentials relaxed some other structures of this formula and put them higher, and DFT didn't calculate them, so one may still be lower. The nearest is in space group Ibam, and is estimated to lie about 40 meV per atom higher.", "No moments survive from a start with parallel spins.", "The band gap is indirect, from Γ to a point near k = (0.42, 0, 0.37). The least direct gap lies at Γ. Here k is in the reciprocal axes of the conventional cell.", "With spin–orbit coupling it has no gap, as the valence and conduction bands overlap by at least 0.04 eV.", "In r²SCAN, a gap as narrow as this crystal's is often half the real one, or less."]}, "run_times": {"relaxation_and_ground_state": ["r²SCAN single point, 6 runs (5 atoms): from 6 s (144 k-points) to 16 s (375 k-points) on 4 vCPUs (AMD EPYC), summing to 65 s.", "r²SCAN relaxation (5 atoms, 196 k-points, 5 steps): 12 s on 4 vCPUs (AMD EPYC).", "r²SCAN single point with band energies, 2 runs (5 atoms, 240 k-points): 9 s (bands at 14 k-points) and 15 s (bands at 139 k-points) on 4 vCPUs (AMD EPYC).", "r²SCAN+SOC single point with band energies (5 atoms, 144 k-points, bands at 11 k-points): 15 s on 4 vCPUs (AMD EPYC).", "Together these used 7.7 vCPU-minutes."]}}